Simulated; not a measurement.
{"formula": "Sr2CoNbO6", "space_group": "Fm-3m", "property": "spin–orbit splittings at the band edges", "method": {"name": "r²SCAN with spin–orbit coupling", "program": "dft", "known_error": "In our tests on 11 semiconductors with no atom heavier than tellurium, r²SCAN's split-off energies were typically 5% under the measured ones (in Carrier and Wei, arXiv:cond-mat/0403409), while its gaps are usually too narrow, and its spin splittings have had only one test against measurement (Sakano et al., arXiv:1205.3005)."}, "notes": ["The bands, and so the gap, were made self-consistent with spin–orbit coupling, with no atom moved.", "The crystal has an inversion, which with time reversal keeps every level twofold, so no band's spins are split.", "The remaining notes are on the crystal's structure and ground state.", "In a compound of low-spin Fe, Co or Ni without moments, the gap in r²SCAN+U can be too wide as well as too narrow."], "structure": {"cell": {"a": 7.771}, "sites": [["Sr", "8c", 0.25, 0.25, 0.25], ["Co", "4a", 0, 0, 0], ["Nb", "4b", 0.5, 0.5, 0.5], ["O", "24e", 0.2462, 0, 0]], "relaxed_in": "r²SCAN+U (U = 2.3 eV on Co)", "starting_structure": "a calculated one from the Alexandria database"}, "values": {"r²SCAN_gap_without_the_coupling_eV": 1.55, "r²SCAN_gap_with_the_coupling_eV": 1.52, "valence_top_at": "X", "conduction_bottom_at": "Γ", "valence_spin_splitting_meV": 0, "valence_spin_splitting_coefficient_α_eV_Å": 0, "conduction_spin_splitting_meV": 0, "conduction_spin_splitting_coefficient_α_eV_Å": 0}, "ground_state": {"method": "r²SCAN+U", "program": "dft", "energy_above_hull_meV_per_atom": 0, "magnetic_order": "none"}, "notes_on_the_results": {"notes": ["Without the coupling, neither edge is a threefold level that lies clear of the other bands, so no split-off energy is given."]}, "run_times": {"this_property": ["r²SCAN single point, 2 runs (10 atoms): 5 s (5×5×5 k-mesh) and 7 s (7×7×7 k-mesh) on 4 vCPUs (AMD EPYC).", "r²SCAN single point with band energies, 2 runs (10 atoms, 5×5×5 k-mesh): 8 s (bands at 33 k-points) and 8 s (bands at 6 k-points) on 4 vCPUs (AMD EPYC).", "r²SCAN+SOC single point with band energies (10 atoms, 5×5×5 k-mesh, with a search for the band edges over many further k-points): 8 s on 16 vCPUs (AMD EPYC).", "Together these used 4.0 vCPU-minutes."]}}